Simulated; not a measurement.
{"fragment": "CH3CHOH", "formula": "C2H5O", "covered_by": "acac*, 4 in the cell, or 2.5 a nm²", "abbreviations": {"acac": "acetylacetonate, C5H7O2"}, "face": "Ru(0001)", "about": "Part of a network of reactions for the thermal atomic layer deposition of Ru on itself. The slab was cut from the crystal at rev-vdW-DF2's lattice (a = 2.711, c = 4.276 Å), and is 6.4 Å thick, with its lowest 50% of atoms held. In rev-vdW-DF2's tests of this slab with Cl, CO and an adatom, a finer k-mesh than the energies' moved an energy of adsorption by up to 0.01 eV (0.5%), a wider cell (where the site was the same) by 0.01 eV (0.6%), and more held layers by 0.07 eV (3.3%), where the percentages are of those energies' mean size.", "method": "Plane-wave PAW DFT in our DFT code. rev-vdW-DF2 made the structures and vibrations, from starts that learned potentials proposed, and r²SCAN+rVV10, optB88-vdW and RPBE are single points on those structures. optB88-vdW is close kin to rev-vdW-DF2, so their agreement shows little. RPBE has no dispersion, so it binds large fragments too weakly, to the slab and to each other. A star marks what is adsorbed. Energies are electronic, with no zero-point energy unless they say so. PET-MAD ran with D3 dispersion. The slab is Ru100, with its lowest 50 atoms held, in a cell of 1.59 nm² by 25 Å, with a dipole correction. Its k-mesh is 2×2 shifted for structures and 3×3 shifted for energies, which are extrapolated from a Gaussian smearing of 0.2 eV. Each energy had a search for lower electronic states. rev-vdW-DF2's also tested for a magnet, and the other methods have spin only where it found one. In a bond or a structure the slab's atoms are marked (s) and the layer's (l), and z is from the slab's highest atom under the layer alone. Atoms count as bonded within 1.22 times the sum of their covalent radii plus 0.1 Å, and hollows of different stacking aren't told apart. Wavenumbers are with the slab held still, so by the reduced mass the stretch of a bond to one of its atoms is too low, by up to about half where that atom is much the lighter. The layer is held still too, so the stretch of a heavy atom's bond to one of its light atoms can be several times too low. The layer's copies are spectators, and whatever the equation names is added to them. Every structure has that same count, which stay whole on the slab but are arranged anew, and its energy is taken against the layer alone, as its own search arranged it, which needn't be the lowest way. What is added can squeeze the spectators into the rest of a small cell, which can cost more than on a wide face at this coverage. Only a metal atom that is added, bare or in a complex, may bond to spectators, and not if one of its ligands is their like. Any other bond to one counts as another species, and so as another step. Whether such a layer would form, or last at a process's temperature, isn't tested here.", "the_layer_alone_in_rev-vdW-DF2": {"copies_by_their_bonds": {"C to 1 Ru (×2); O to 1 Ru (×2)": 2, "C to 1 Ru (×3); O to 1 Ru; O to 2 Ru": 1, "C to 1 Ru; H to 1 Ru (×2); O to 1 Ru (×2)": 1}}, "known_errors": ["Against 9 binding energies of H, O and small molecules on Ru, Rh and Ir, derived from measurements, the mean absolute error was 0.33 eV (29% of the mean size) in rev-vdW-DF2, 0.49 (43%) in r²SCAN+rVV10, 0.33 (29%) in optB88-vdW and 0.29 (25%) in RPBE. In rev-vdW-DF2, all of them were too strong. RPBE's error is mostly that of NH₃ and two alkanes, which it binds too weakly or not at all. In rev-vdW-DF2, 7 differences between them of over 0.2 eV (0.61 on average) were 25% off, and 100% had the right sign. So rev-vdW-DF2 missed our pass mark (0.2 eV and 25%, with differences under 50% off and 85% right in sign). Trends between faces are barely tested. No measured case had a halogen, a precursor or a large ligand, or was on Mo or a compound.", "That check is of clean faces. Among spectators only two values were checked, water's binding among O on Ru and CO's barrier to burning among O on Rh (with 0.44 of a layer, against the measured 0.5), and the mean absolute error was 0.18 eV (20% of the mean size) in rev-vdW-DF2, 0.33 (37%) in r²SCAN+rVV10, 0.18 (21%) in optB88-vdW and 0.27 (30%) in RPBE. These are too few for a pass.", "A lower arrangement may exist. A fragment that is no step's reactant has seldom had such a start.", "Of 161 random states and tops on covered faces, a search twice as long from another seed found one lower by over 0.1 eV for 29 (18%), by 1.12 eV at most, and only a higher one for 25. It found one for 1 of the 2 that had none.", "In 14 random cases with no spin in the narrower cells, VASP's r²SCAN+rVV10 gave the saddles' heights over their two ends within 0.008 eV of this program's on average (1.0% of their mean size), and 0.04 eV at worst."], "search": "The learned potential PET-MAD relaxed 73 starts, and then 48 changes to the lowest. Some were set aside, as it bonded to a spectator (14 starts); a spectator broke up (4 starts). Another learned potential relaxed the lowest again. DFT relaxed 4 of the proposed structures.", "reaction": "2 CH4(g) + H2O(g) → CH3CHOH* + 2.5 H2(g)", "its_energy_eV": {"covered": {"rev-vdW-DF2": 1.48, "r²SCAN+rVV10": 1.52, "optB88-vdW": 1.24, "RPBE": 2.82, "range": "1.58 eV, 90% of their mean size (0.28 eV without RPBE)", "signs": "agree"}, "clean": {"rev-vdW-DF2": 1.23, "r²SCAN+rVV10": 1.24, "optB88-vdW": 1.26, "RPBE": 2.47}}, "rise_from_the_clean_face_eV": {"rev-vdW-DF2": 0.25, "r²SCAN+rVV10": 0.28, "optB88-vdW": -0.01, "RPBE": 0.35, "range": "0.36 eV, 162% of their mean size (0.29 eV without RPBE)", "signs": "too near zero to tell"}, "in_rev-vdW-DF2": {"bonded": "C to 1 Ru; O to 1 Ru", "bonded_on_the_clean_face": "C to 2 Ru; H to 1 Ru; O to 1 Ru", "bonds_to_the_slab_Å": {"C5–Ru(s)": [2.16], "O7–Ru(s)": [2.2]}, "own_bonds_Å": {"C1–H2": 1.11, "C1–H3": 1.1, "C1–H4": 1.11, "C1–C5": 1.51, "C5–H6": 1.1, "C5–O7": 1.48, "O7–H8": 1.01}, "bader_charge_e": -0.24, "bader_charges_e": {"C1": 0.02, "H2": -0.02, "H3": 0.01, "H4": -0.02, "C5": 0.22, "H6": -0.01, "O7": -1.06, "H8": 0.61}, "work_function_eV": {"the_layer_alone": 3.63, "with_it": 3.39}, "wavenumbers_cm-1": "83 154 224 242 282 327 429 482 761 897 940 988 1042 1123 1266 1326 1349 1396 1409 2838 2890 2944 3007 3018", "to_the_nearest_spectators_Å": ["H8–O(l) 1.63", "H6–H(l) 2.06", "O7–H(l) 2.39"], "structure_Å": "C1 0.00 0.00 2.80; H2 0.60 0.79 2.30; H3 0.66 -0.88 2.89; H4 -0.27 0.36 3.81; C5 -1.23 -0.35 1.99; H6 -1.80 -1.15 2.50; O7 -2.11 0.84 2.01; H8 -3.05 0.49 2.15; Ru(s) -0.91 -0.96 -0.05; Ru(s) -2.23 1.32 -0.13; O(l) -4.46 -0.16 1.63; H(l) -2.44 -3.01 1.90; H(l) -3.15 2.78 2.93"}, "notes": ["Some of the clean face's values are from a cell of another width."], "run_times": ["a search for a fragment's layers with the learned potential PET-MAD (226 atoms): 8,138 s on 16 vCPUs (AMD EPYC).", "anneals by molecular dynamics, and relaxations with a learned potential, and not DFT (156 atoms): 108 s on one shared H100.", "relaxations with a learned potential, and not DFT, 2 runs (156 to 164 atoms): 3 to 7 s each on one shared H100.", "rev-vdW-DF2 relaxation of a slab in our DFT code, 8 runs (156 to 164 atoms): 301 to 2,098 s each on 16 vCPUs (AMD EPYC, Intel Xeon).", "a run of our DFT code that needed more memory (156 atoms): 382 s on 16 vCPUs (AMD EPYC).", "rev-vdW-DF2 single point on a slab in our DFT code, with a search for lower electronic states (156 atoms): 546 s on 32 vCPUs (AMD EPYC).", "a search for a fragment's poses with the learned potential PET-MAD (108 atoms): 551 s on 16 vCPUs (AMD EPYC).", "a search for a fragment's poses among spectators with the learned potential PET-MAD (164 atoms): 1,050 s on 16 vCPUs (AMD EPYC).", "rev-vdW-DF2 single point on a slab in our DFT code, with a search for lower electronic states, 3 runs (156 to 164 atoms): 96 to 1,074 s each on 16 vCPUs (AMD EPYC).", "r²SCAN+rVV10 single point on a slab in our DFT code, with a search for lower electronic states, 2 runs (156 to 164 atoms): 575 to 710 s each on 16 vCPUs (AMD EPYC, Intel Xeon).", "optB88-vdW single point on a slab in our DFT code, with a search for lower electronic states, 2 runs (156 to 164 atoms): 174 to 448 s each on 16 vCPUs (AMD EPYC, Intel Xeon).", "RPBE single point on a slab in our DFT code, with a search for lower electronic states, 2 runs (156 to 164 atoms): 117 to 143 s each on 16 vCPUs (AMD EPYC).", "rev-vdW-DF2 force constants of an adsorbate by finite differences in our DFT code, 2 runs (164 atoms): 952 to 1,219 s each on 16 vCPUs (AMD EPYC)."]}